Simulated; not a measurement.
{"formula": "C13H11ClN2O2", "space_group": "P-1", "property": "effective masses", "method": {"name": "r²SCAN+rVV10 without spin–orbit coupling or phonons, as the bare bands' conductivity masses, averaged over each edge's carriers at 300 K", "program": "The DFT code and BoltzTraP2 26.3.1", "known_error": "We have no test on crystals of molecules or on bands as narrow as its electrons', whose masses depend strongly on the functional, and whose real carriers often hop as small polarons."}, "notes": ["A carrier's mass is the harmonic mean over directions.", "The distance to the next band is the least at one k-point, among the states within 0.1 eV of the edge.", "A density-of-states mass gives the effective density of states at 300 K, and can lie under the conductivity mass where a band isn't parabolic.", "Values are capped at 50 mₑ. A heavier mass is only rough, and the interpolation's noise can make it far too light.", "Coordinates of k are in the reciprocal axes of the conventional cell.", "The remaining notes are on the crystal's structure and ground state.", "A measured crystal that otherwise matches it is reported with a distortion to a lower symmetry, which the calculated one lacks."], "caution": "Some of these results are doubtful; see the notes after them.", "values": {"electron_mass_mₑ": 12, "electron_masses_by_direction_mₑ": {"at 19° from a": 5.1, "at 5° from [1−10]": 24, "at 3° from the normal to the ab plane": "over 50"}, "electron_density_of_states_mass_mₑ": 10, "effective_density_of_conduction_states_at_300_K_per_cm3": 7.9e+20, "conduction_bottom_at": "near k = (0.4, 0.17, 0.37)", "distance_to_the_next_conduction_band_eV": 0.02, "hole_mass_mₑ": 2.3, "hole_masses_by_direction_mₑ": {"at 5° from a": 0.95, "at 29° from [01−1]": 4.0, "at 10° from [1−1−1]": 36}, "hole_density_of_states_mass_mₑ": 3.7, "effective_density_of_valence_states_at_300_K_per_cm3": 1.8e+20, "valence_top_at": "zone-boundary point k = (0.5, 0.5, 0.5)", "distance_to_the_next_valence_band_eV": 0.01}, "structure": {"cell": {"a": 4.682, "b": 8.23, "c": 15.82, "alpha": 75.84, "beta": 85.07, "gamma": 80.47}, "sites": [["C", "2i", 0.0067, 0.1387, 0.384], ["C", "2i", 0.0436, 0.8977, 0.1263], ["C", "2i", 0.0599, 0.4178, 0.8801], ["C", "2i", 0.1014, 0.4655, 0.3718], ["C", "2i", 0.1019, 0.6068, 0.5698], ["C", "2i", 0.1423, 0.6609, 0.0617], ["C", "2i", 0.1602, 0.1772, 0.8149], ["C", "2i", 0.1989, 0.82, 0.0644], ["C", "2i", 0.2137, 0.2052, 0.3244], ["C", "2i", 0.2147, 0.3379, 0.8174], ["C", "2i", 0.2656, 0.3714, 0.3164], ["C", "2i", 0.4276, 0.4124, 0.754], ["C", "2i", 0.4795, 0.439, 0.2514], ["H", "2i", 0.0469, 0.9878, 0.6076], ["H", "2i", 0.0923, 0.5445, 0.8815], ["H", "2i", 0.1231, 0.5958, 0.3687], ["H", "2i", 0.2394, 0.5395, 0.5271], ["H", "2i", 0.2605, 0.5974, 0.0139], ["H", "2i", 0.2712, 0.1144, 0.7659], ["H", "2i", 0.3031, 0.8117, 0.5182], ["H", "2i", 0.3394, 0.1264, 0.2847], ["H", "2i", 0.3576, 0.8822, 0.0199], ["H", "2i", 0.4337, 0.6398, 0.7934], ["H", "2i", 0.4894, 0.6622, 0.2933], ["O", "2i", 0.0902, 0.8508, 0.8312], ["O", "2i", 0.3106, 0.1199, 0.0914], ["N", "2i", 0.0922, 0.0669, 0.1291], ["N", "2i", 0.1459, 0.7657, 0.5653], ["Cl", "2i", 0.4117, 0.1881, 0.5862]], "relaxed_in": "r²SCAN+rVV10", "starting_structure": "a measured one from the Crystallography Open Database"}, "ground_state": {"method": "r²SCAN+rVV10", "program": "dft", "energy_above_hull_meV_per_atom": 335, "magnetic_order": "none"}, "notes_on_the_results": {"notes": ["Electrons, whose edge lies at a point near k = (0.4, 0.17, 0.37): 5.06 mₑ at 19° from a, 24.0 at 5° from [1−10] and 120 at 3° from the normal to the ab plane, with a harmonic mean of 12.1. Their density-of-states mass, with all bands and valleys, is 10.0 mₑ. At the edge's own wavevector, the next band lies 0.10 eV higher. Among the states within 0.1 eV of the edge, that vertical distance falls to about 0.02 eV.", "HSE06 puts the conduction bottom at zone-boundary point k = (0.5, 0, 0), so the electrons' masses may differ from these.", "The remaining notes are on the crystal's structure and ground state.", "The crystal's relaxation began in space group P1 with 58 atoms in the primitive cell, and ended within 0.03 Å of the higher symmetry of space group P-1.", "In our tests on crystals of molecules, so narrow a gap in r²SCAN+rVV10 was typically 25 to 40% narrower than HSE06's, which may itself be too narrow."]}, "run_times": {"this_property": ["r²SCAN+rVV10 single point with band energies, 6 runs (58 atoms, 24 k-points): from 16 s (bands at 1 k-point) to 3.9 min (bands at 320 k-points) on 16 vCPUs (Intel Xeon), summing to 11 min.", "BoltzTraP2, band interpolation and Boltzmann transport (58 atoms, 8 bands, 533 irreducible k-points): 10 s on 4 vCPUs (AMD EPYC).", "Together these used 2.8 vCPU-hours."]}}